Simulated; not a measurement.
{"series": "A free film of polar orthorhombic (Pca2₁) Hf0.5Zr0.5O2 with (011) faces, 8 layers of cations thick, at its crystal's own lattice, with n × (H2O taken up) on each face of the cell", "what_changes": "the number n", "about": "These values are gathered from the members' own records, and the series may have further members that aren't given here. A pair of members is compared in the methods that have both. The methods disagree on it if two put it in opposite orders, each by more than any stated margin, and it's otherwise too close to tell if one is within that margin. Signs are counted likewise. A percentage is null where the mean size is within the margin. Agreement between methods doesn't show that they're right.", "quantities": [{"quantity": "the film's energy over the compound's usual crystal, against free H2O at 0 K, in meV per cation", "methods_and_checks": ["Single points, in VASP unless another code is named, on r²SCAN+rVV10 structures that the learned potential PET-MAD searched, at 0 K with static nuclei. One-shot HSE06 is HSE06's energy and levels on r²SCAN+rVV10's orbitals, without self-consistency. r²SCAN+rVV10's adsorption energies of water, with no vibrations, against 10 heats measured on oxides' powders: 39% off on average (our mark is 25%), and 10 are too large in size; the changes between them are 59% off (mark 50%), and 26 of 33 go the right way. This missed our marks. r²SCAN+rVV10's adsorption energies of water and ammonia, with no vibrations, against 6 from thermal desorption off single faces of TiO2 and MgO: 24% off on average (our mark is 25%), and 5 are too large in size; the changes between them are 40% off (mark 50%), and 6 of 6 go the right way. This met our marks. r²SCAN+rVV10's surface energies with water, against 7 measured on powders: 62% off on average (our mark is 25%), and 0 are too large in size; the changes between them are 92% off (mark 50%), and 13 of 17 go the right way. This missed our marks. A search with twice the effort, from another seed, found a lower form, by over 0.02 J/m², in 3 of 34 films with an ending or moved ions that keep their phase. The largest gain was 0.09 J/m², or 8% of their mean surface energy. The records give the forms so found, but a film with no such start may have missed as much."], "members": [{"member": "n = 1", "note": "A film that we count as having left this phase is 0.10 J/m² lower in r²SCAN+rVV10. Its faces have over 11 μC/cm² of uncancelled charge. Any faces with which it leaves its phase are passed over, so its faces needn't be those that it has at other thicknesses. The bare film that its change counts from is only metastable, 0.35 J/m² over one that has left the phase, in r²SCAN+rVV10.", "r²SCAN+rVV10": 376.8, "r²SCAN": 333.6, "PBEsol": 312.5, "LDA": 324.6, "one-shot HSE06": 319.1}, {"member": "n = 2", "note": "A film that we count as having left this phase is 0.04 J/m² lower in r²SCAN+rVV10. Its faces have over 11 μC/cm² of uncancelled charge. The bare film that its change counts from is only metastable, 0.35 J/m² over one that has left the phase, in r²SCAN+rVV10.", "r²SCAN+rVV10": 190.0, "r²SCAN": 163.5, "PBEsol": 143.3, "LDA": 111.5, "one-shot HSE06": 168.9}, {"member": "n = 3", "note": "Its faces have over 11 μC/cm² of uncancelled charge. The bare film that its change counts from is only metastable, 0.35 J/m² over one that has left the phase, in r²SCAN+rVV10.", "r²SCAN+rVV10": 55.2, "r²SCAN": 51.7, "PBEsol": 33.6, "LDA": -59.1, "one-shot HSE06": 86.3}, {"member": "n = 4", "note": "Its faces have over 11 μC/cm² of uncancelled charge. The bare film that its change counts from lies on another cut of the crystal, so that change includes rearranging the film from one cut to the other. The bare film that its change counts from is only metastable, 0.35 J/m² over one that has left the phase, in r²SCAN+rVV10. Some of its molecules are on no cation, and its levels depend on how those are turned, so they aren't compared.", "r²SCAN+rVV10": -51.9, "r²SCAN": -41.3, "PBEsol": -69.1, "LDA": -201.5, "one-shot HSE06": 7.3}, {"member": "n = 5", "note": "Its faces have over 11 μC/cm² of uncancelled charge. The bare film that its change counts from is only metastable, 0.35 J/m² over one that has left the phase, in r²SCAN+rVV10. Some of its molecules are on no cation, and its levels depend on how those are turned, so they aren't compared.", "r²SCAN+rVV10": -146.6, "r²SCAN": -122.7, "PBEsol": -165.2, "LDA": -344.3, "one-shot HSE06": -58.2}], "agreement": {"margin": 3.0, "all methods": {"on_each_member's_sign": {"agree": 3, "disagree": 2}, "on_each_pair's_order": {"agree": 10, "disagree": 0}}, "r²SCAN against r²SCAN+rVV10": {"on_each_member's_sign": {"agree": 5, "disagree": 0}, "on_each_pair's_order": {"agree": 10, "disagree": 0}, "mean_difference": -7.74, "mean_absolute_difference_as_percent_of_the_mean_size": 13.1, "mean_absolute_difference_in_changes_between_members_as_percent_of_their_mean_size": 13.3}, "PBEsol against r²SCAN+rVV10": {"on_each_member's_sign": {"agree": 5, "disagree": 0}, "on_each_pair's_order": {"agree": 10, "disagree": 0}, "mean_difference": -33.7, "mean_absolute_difference_as_percent_of_the_mean_size": 20.5, "mean_absolute_difference_in_changes_between_members_as_percent_of_their_mean_size": 9.5}, "LDA against r²SCAN+rVV10": {"on_each_member's_sign": {"agree": 4, "disagree": 1}, "on_each_pair's_order": {"agree": 10, "disagree": 0}, "mean_difference": -118.0, "mean_absolute_difference_as_percent_of_the_mean_size": 72.2, "mean_absolute_difference_in_changes_between_members_as_percent_of_their_mean_size": 28.1}, "one-shot HSE06 against r²SCAN+rVV10": {"on_each_member's_sign": {"agree": 4, "disagree": 1}, "on_each_pair's_order": {"agree": 10, "disagree": 0}, "mean_difference": 20.0, "mean_absolute_difference_as_percent_of_the_mean_size": 31.4, "mean_absolute_difference_in_changes_between_members_as_percent_of_their_mean_size": 28.9}}}, {"quantity": "the film's gap, in eV", "methods_and_checks": ["Single points, in VASP unless another code is named, on r²SCAN+rVV10 structures that the learned potential PET-MAD searched, at 0 K with static nuclei. One-shot HSE06 is HSE06's energy and levels on r²SCAN+rVV10's orbitals, without self-consistency. The crystals' ionisation energies in HSE06, one-shot or self-consistent, against 9 from photoemission on oxides and GaN: 7% off on average (our mark is 10%), and 3 are too large in size; the changes between them are 71% off (mark 50%), and 24 of 27 go the right way. This missed our marks. A search with twice the effort, from another seed, found a lower form, by over 0.02 J/m², in 3 of 34 films with an ending or moved ions that keep their phase. The largest gain was 0.09 J/m², or 8% of their mean surface energy. The records give the forms so found, but a film with no such start may have missed as much. With hydrogen on the faces, the levels depend on which of several nearly tied arrangements is lowest. In 33 of our first 94 watered films with several forms, those within 0.1 eV of each other differed by over 0.5 eV in the vacuum's step, and by up to 1.9 eV, or 30% of an ionisation energy. One-shot gaps are wider than self-consistent ones by 10% in TiO2, 32% in CeO2, and within 5% of them in our other compounds that had both."], "members": [{"member": "n = 1", "note": "A film that we count as having left this phase is 0.10 J/m² lower in r²SCAN+rVV10. Its faces have over 11 μC/cm² of uncancelled charge. Any faces with which it leaves its phase are passed over, so its faces needn't be those that it has at other thicknesses. The bare film that its change counts from is only metastable, 0.35 J/m² over one that has left the phase, in r²SCAN+rVV10.", "r²SCAN+rVV10": 3.26, "one-shot HSE06": 4.5}, {"member": "n = 2", "note": "A film that we count as having left this phase is 0.04 J/m² lower in r²SCAN+rVV10. Its faces have over 11 μC/cm² of uncancelled charge. The bare film that its change counts from is only metastable, 0.35 J/m² over one that has left the phase, in r²SCAN+rVV10.", "r²SCAN+rVV10": 3.24, "one-shot HSE06": 4.24}, {"member": "n = 3", "note": "Its faces have over 11 μC/cm² of uncancelled charge. The bare film that its change counts from is only metastable, 0.35 J/m² over one that has left the phase, in r²SCAN+rVV10.", "r²SCAN+rVV10": 3.02, "one-shot HSE06": 4.28}, {"member": "n = 4", "note": "Its faces have over 11 μC/cm² of uncancelled charge. The bare film that its change counts from lies on another cut of the crystal, so that change includes rearranging the film from one cut to the other. The bare film that its change counts from is only metastable, 0.35 J/m² over one that has left the phase, in r²SCAN+rVV10. Some of its molecules are on no cation, and its levels depend on how those are turned, so they aren't compared."}, {"member": "n = 5", "note": "Its faces have over 11 μC/cm² of uncancelled charge. The bare film that its change counts from is only metastable, 0.35 J/m² over one that has left the phase, in r²SCAN+rVV10. Some of its molecules are on no cation, and its levels depend on how those are turned, so they aren't compared."}], "agreement": {"margin": 0.05, "one-shot HSE06 against r²SCAN+rVV10": {"on_each_member's_sign": {"agree": 3, "disagree": 0}, "on_each_pair's_order": {"agree": 1, "disagree": 0, "too_close_to_tell": 2}, "mean_difference": 1.17, "mean_absolute_difference_as_percent_of_the_mean_size": 36.8, "mean_absolute_difference_in_changes_between_members_as_percent_of_their_mean_size": 108.3}}}, {"quantity": "the energy of the change from the bare film, against free H2O at 0 K, in eV for each (H2O taken up)", "methods_and_checks": ["Single points, in VASP unless another code is named, on r²SCAN+rVV10 structures that the learned potential PET-MAD searched, at 0 K with static nuclei. One-shot HSE06 is HSE06's energy and levels on r²SCAN+rVV10's orbitals, without self-consistency. r²SCAN+rVV10's adsorption energies of water, with no vibrations, against 10 heats measured on oxides' powders: 39% off on average (our mark is 25%), and 10 are too large in size; the changes between them are 59% off (mark 50%), and 26 of 33 go the right way. This missed our marks. r²SCAN+rVV10's adsorption energies of water and ammonia, with no vibrations, against 6 from thermal desorption off single faces of TiO2 and MgO: 24% off on average (our mark is 25%), and 5 are too large in size; the changes between them are 40% off (mark 50%), and 6 of 6 go the right way. This met our marks. r²SCAN+rVV10's surface energies with water, against 7 measured on powders: 62% off on average (our mark is 25%), and 0 are too large in size; the changes between them are 92% off (mark 50%), and 13 of 17 go the right way. This missed our marks. A search with twice the effort, from another seed, found a lower form, by over 0.02 J/m², in 3 of 34 films with an ending or moved ions that keep their phase. The largest gain was 0.09 J/m², or 8% of their mean surface energy. The records give the forms so found, but a film with no such start may have missed as much."], "members": [{"member": "n = 1", "note": "A film that we count as having left this phase is 0.10 J/m² lower in r²SCAN+rVV10. Its faces have over 11 μC/cm² of uncancelled charge. Any faces with which it leaves its phase are passed over, so its faces needn't be those that it has at other thicknesses. The bare film that its change counts from is only metastable, 0.35 J/m² over one that has left the phase, in r²SCAN+rVV10.", "r²SCAN+rVV10": -2.055, "r²SCAN": -1.926, "PBEsol": -1.807, "LDA": -2.143, "one-shot HSE06": -1.802}, {"member": "n = 2", "note": "A film that we count as having left this phase is 0.04 J/m² lower in r²SCAN+rVV10. Its faces have over 11 μC/cm² of uncancelled charge. The bare film that its change counts from is only metastable, 0.35 J/m² over one that has left the phase, in r²SCAN+rVV10.", "r²SCAN+rVV10": -1.775, "r²SCAN": -1.644, "PBEsol": -1.58, "LDA": -1.924, "one-shot HSE06": -1.502}, {"member": "n = 3", "note": "Its faces have over 11 μC/cm² of uncancelled charge. The bare film that its change counts from is only metastable, 0.35 J/m² over one that has left the phase, in r²SCAN+rVV10.", "r²SCAN+rVV10": -1.543, "r²SCAN": -1.394, "PBEsol": -1.346, "LDA": -1.738, "one-shot HSE06": -1.222}, {"member": "n = 4", "note": "Its faces have over 11 μC/cm² of uncancelled charge. The bare film that its change counts from lies on another cut of the crystal, so that change includes rearranging the film from one cut to the other. The bare film that its change counts from is only metastable, 0.35 J/m² over one that has left the phase, in r²SCAN+rVV10. Some of its molecules are on no cation, and its levels depend on how those are turned, so they aren't compared.", "r²SCAN+rVV10": -1.371, "r²SCAN": -1.231, "PBEsol": -1.215, "LDA": -1.588, "one-shot HSE06": -1.074}, {"member": "n = 5", "note": "Its faces have over 11 μC/cm² of uncancelled charge. The bare film that its change counts from is only metastable, 0.35 J/m² over one that has left the phase, in r²SCAN+rVV10. Some of its molecules are on no cation, and its levels depend on how those are turned, so they aren't compared.", "r²SCAN+rVV10": -1.248, "r²SCAN": -1.115, "PBEsol": -1.126, "LDA": -1.499, "one-shot HSE06": -0.964}], "agreement": {"margin": 0.03, "all methods": {"on_each_member's_sign": {"agree": 5, "disagree": 0}, "on_each_pair's_order": {"agree": 10, "disagree": 0}}, "r²SCAN against r²SCAN+rVV10": {"on_each_member's_sign": {"agree": 5, "disagree": 0}, "on_each_pair's_order": {"agree": 10, "disagree": 0}, "mean_difference": 0.136, "mean_absolute_difference_as_percent_of_the_mean_size": 8.5, "mean_absolute_difference_in_changes_between_members_as_percent_of_their_mean_size": 2.4}, "PBEsol against r²SCAN+rVV10": {"on_each_member's_sign": {"agree": 5, "disagree": 0}, "on_each_pair's_order": {"agree": 10, "disagree": 0}, "mean_difference": 0.184, "mean_absolute_difference_as_percent_of_the_mean_size": 11.5, "mean_absolute_difference_in_changes_between_members_as_percent_of_their_mean_size": 14.5}, "LDA against r²SCAN+rVV10": {"on_each_member's_sign": {"agree": 5, "disagree": 0}, "on_each_pair's_order": {"agree": 10, "disagree": 0}, "mean_difference": -0.18, "mean_absolute_difference_as_percent_of_the_mean_size": 11.3, "mean_absolute_difference_in_changes_between_members_as_percent_of_their_mean_size": 19.5}, "one-shot HSE06 against r²SCAN+rVV10": {"on_each_member's_sign": {"agree": 5, "disagree": 0}, "on_each_pair's_order": {"agree": 10, "disagree": 0}, "mean_difference": 0.286, "mean_absolute_difference_as_percent_of_the_mean_size": 17.9, "mean_absolute_difference_in_changes_between_members_as_percent_of_their_mean_size": 7.9}}}, {"quantity": "the vacuum's level beside the polarisation's negative face, over that beside its positive one, in eV", "methods_and_checks": ["Single points, in VASP unless another code is named, on r²SCAN+rVV10 structures that the learned potential PET-MAD searched, at 0 K with static nuclei. One-shot HSE06 is HSE06's energy and levels on r²SCAN+rVV10's orbitals, without self-consistency. It hasn't been checked against measurements. A search with twice the effort, from another seed, found a lower form, by over 0.02 J/m², in 3 of 34 films with an ending or moved ions that keep their phase. The largest gain was 0.09 J/m², or 8% of their mean surface energy. The records give the forms so found, but a film with no such start may have missed as much. With hydrogen on the faces, the levels depend on which of several nearly tied arrangements is lowest. In 33 of our first 94 watered films with several forms, those within 0.1 eV of each other differed by over 0.5 eV in the vacuum's step, and by up to 1.9 eV, or 30% of an ionisation energy."], "members": [{"member": "n = 1", "note": "A film that we count as having left this phase is 0.10 J/m² lower in r²SCAN+rVV10. Its faces have over 11 μC/cm² of uncancelled charge. Any faces with which it leaves its phase are passed over, so its faces needn't be those that it has at other thicknesses. The bare film that its change counts from is only metastable, 0.35 J/m² over one that has left the phase, in r²SCAN+rVV10.", "r²SCAN+rVV10": 2.01, "r²SCAN": 2.01, "PBEsol": 1.83, "LDA": 1.84}, {"member": "n = 2", "note": "A film that we count as having left this phase is 0.04 J/m² lower in r²SCAN+rVV10. Its faces have over 11 μC/cm² of uncancelled charge. The bare film that its change counts from is only metastable, 0.35 J/m² over one that has left the phase, in r²SCAN+rVV10.", "r²SCAN+rVV10": 2.14, "r²SCAN": 2.14, "PBEsol": 1.96, "LDA": 1.98}, {"member": "n = 3", "note": "Its faces have over 11 μC/cm² of uncancelled charge. The bare film that its change counts from is only metastable, 0.35 J/m² over one that has left the phase, in r²SCAN+rVV10.", "r²SCAN+rVV10": 2.3, "r²SCAN": 2.3, "PBEsol": 2.08, "LDA": 2.08}], "agreement": {"margin": 0.05, "all methods": {"on_each_member's_sign": {"agree": 3, "disagree": 0}, "on_each_pair's_order": {"agree": 3, "disagree": 0}}, "r²SCAN against r²SCAN+rVV10": {"on_each_member's_sign": {"agree": 3, "disagree": 0}, "on_each_pair's_order": {"agree": 3, "disagree": 0}, "mean_difference": 0.0, "mean_absolute_difference_as_percent_of_the_mean_size": 0.0, "mean_absolute_difference_in_changes_between_members_as_percent_of_their_mean_size": 0.0}, "PBEsol against r²SCAN+rVV10": {"on_each_member's_sign": {"agree": 3, "disagree": 0}, "on_each_pair's_order": {"agree": 3, "disagree": 0}, "mean_difference": -0.193, "mean_absolute_difference_as_percent_of_the_mean_size": 9.0, "mean_absolute_difference_in_changes_between_members_as_percent_of_their_mean_size": 13.8}, "LDA against r²SCAN+rVV10": {"on_each_member's_sign": {"agree": 3, "disagree": 0}, "on_each_pair's_order": {"agree": 3, "disagree": 0}, "mean_difference": -0.183, "mean_absolute_difference_as_percent_of_the_mean_size": 8.5, "mean_absolute_difference_in_changes_between_members_as_percent_of_their_mean_size": 20.7}}}, {"quantity": "the polar shift in the film's middle, as a percentage of the crystal's", "methods_and_checks": ["Single points, in VASP unless another code is named, on r²SCAN+rVV10 structures that the learned potential PET-MAD searched, at 0 K with static nuclei. One-shot HSE06 is HSE06's energy and levels on r²SCAN+rVV10's orbitals, without self-consistency. It hasn't been checked against measurements. A search with twice the effort, from another seed, found a lower form, by over 0.02 J/m², in 3 of 34 films with an ending or moved ions that keep their phase. The largest gain was 0.09 J/m², or 8% of their mean surface energy. The records give the forms so found, but a film with no such start may have missed as much. With hydrogen on the faces, the levels depend on which of several nearly tied arrangements is lowest. In 33 of our first 94 watered films with several forms, those within 0.1 eV of each other differed by over 0.5 eV in the vacuum's step, and by up to 1.9 eV, or 30% of an ionisation energy."], "members": [{"member": "n = 1", "note": "A film that we count as having left this phase is 0.10 J/m² lower in r²SCAN+rVV10. Its faces have over 11 μC/cm² of uncancelled charge. Any faces with which it leaves its phase are passed over, so its faces needn't be those that it has at other thicknesses. The bare film that its change counts from is only metastable, 0.35 J/m² over one that has left the phase, in r²SCAN+rVV10.", "r²SCAN+rVV10": 61.0}, {"member": "n = 2", "note": "A film that we count as having left this phase is 0.04 J/m² lower in r²SCAN+rVV10. Its faces have over 11 μC/cm² of uncancelled charge. The bare film that its change counts from is only metastable, 0.35 J/m² over one that has left the phase, in r²SCAN+rVV10.", "r²SCAN+rVV10": 62.0}, {"member": "n = 3", "note": "Its faces have over 11 μC/cm² of uncancelled charge. The bare film that its change counts from is only metastable, 0.35 J/m² over one that has left the phase, in r²SCAN+rVV10.", "r²SCAN+rVV10": 64.0}, {"member": "n = 4", "note": "Its faces have over 11 μC/cm² of uncancelled charge. The bare film that its change counts from lies on another cut of the crystal, so that change includes rearranging the film from one cut to the other. The bare film that its change counts from is only metastable, 0.35 J/m² over one that has left the phase, in r²SCAN+rVV10. Some of its molecules are on no cation, and its levels depend on how those are turned, so they aren't compared.", "r²SCAN+rVV10": 65.0}, {"member": "n = 5", "note": "Its faces have over 11 μC/cm² of uncancelled charge. The bare film that its change counts from is only metastable, 0.35 J/m² over one that has left the phase, in r²SCAN+rVV10. Some of its molecules are on no cation, and its levels depend on how those are turned, so they aren't compared.", "r²SCAN+rVV10": 63.0}]}]}